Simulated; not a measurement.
{"material": "amorphous SiO₂/largely crystalline HfO₂ with an oxide layer of 75% Th and 25% B", "family": "dipole layers between amorphous silica and largely crystalline hafnia", "design": {"dopant": "B", "codopant": "Th", "share": 75}, "added_cations_1e14_per_cm2": {"B": 1.81, "Th": 5.44}, "method": "Learned potentials made this structure. NEP89 quenched the two films, and PET-MAD relaxed them, and then, with every mass set to 25 u, melted the middle of the stack at 5000 K, held it at 3200 K for 4.5 ps, cooled it to 1400 K in 9 ps and then to 100 K, and relaxed it. r²SCAN at 500 eV (PAW, Γ point, dipole correction) then relaxed it for up to 12 steps, towards 0.12 eV/Å. Atoms tagged 0 stayed where the potentials put them, and those tagged 2 moved as one body. The undoped stacks' and crystalline oxides' values were calculated beforehand in the DFT code, with the same PAW files. A threshold shift is the vacuum step of a blank, which is the same stack with a layer of HfO₂, less this stack's.", "check_against_measurements": "This method missed its check: for six elements, differences between mean shifts were 0.32 V off, where 0.25 was allowed and predicting no change gives 0.44. That supports a large change's direction, and not its size. The other quantities are unchecked. No measured shift was compared for B. No measured shift was compared for Th.", "limits": "There is no silicon channel, gate metal or fixed charge, and the layer was put at the interface by hand. The potentials have no explicit long-range electrostatics. PET-MAD's energies favour large dipoles more than r²SCAN's do, so it probably exaggerates differences between layers. The slab's free faces can set its gap. The melt's height is fixed by an assumed volume for each oxide, which the added thickness mostly repeats.", "note": "This is one small glass. Its step scatters from glass to glass by 0.6 to 1.2 V, depending on the layer, so only the mean of many is a prediction. A state's shares are as the DFT code divides it among the atoms, and another division would give other shares.", "zero_of_the_shifts": "The blank only adds HfO₂ to HfO₂, which should shift nothing, yet its vacuum step lies 0.26 ± 0.05 V from that of the stack with no layer, for an unknown cause. So the zero of these shifts is unsure by about that much, and those from the blank were mostly more negative than the measured ones.", "threshold_shift_of_all_cells_V": {"mean": -0.376, "standard_error": 0.064, "cells": 128, "mean_from_the_stack_with_no_layer": -0.111}, "r2SCAN": {"vacuum_step_hafnia_less_silica_eV": -1.534, "slab_gap_eV": 4.032, "highest_filled_state_shares": {"O": 0.92, "Si": 0.0, "Hf": 0.01, "Th": 0.06, "B": 0.01}, "lowest_empty_state_shares": {"O": 0.39, "Si": 0.0, "Hf": 0.61, "Th": 0.0, "B": 0.0}, "threshold_shift_V": 0.073, "largest_force_left_eV_per_angstrom": 0.597, "dopants": {"B": {"effective_coordination_number": 2.95, "oxygen_bond_angstrom": 1.368, "share_of_its_oxygens_on_Si": 0.33, "share_of_its_oxygens_on_Hf": 0.33}, "Th": {"effective_coordination_number": 5.64, "oxygen_bond_angstrom": 2.336, "share_of_its_oxygens_on_Si": 0.23, "share_of_its_oxygens_on_Hf": 0.54}}, "Si_O_Si_bridges": 45, "oxygens_on_one_Si": 6, "O_O_bonds": 0}, "structure_from_the_learned_potentials": {"cell_angstrom": [10.5, 10.5, 30.0], "elements": "O Si O O O O O O O O O O O Si Si Si O O Si Si O O O O Si Si O Si Si O Si O Si O O O O Si O Si Si O O O Si O O O O O Si O O O O O O O Si O Si O Si O O Si Si Si Si O O O Hf O O Hf Hf O O O O O O O O O O O O Hf O O O Hf O Hf O O O O O O Hf O Hf O O Hf Hf Hf O O Hf O O O Hf Hf O O O O Hf O Hf Hf O Hf O Hf O Hf O O Hf Hf O O O Hf O O O Hf Th O O O Th O B Th Th Th Th O O O O O B O O O O O O", "tags": "01100111000100001100110111110001100100111000001010010110000111100011001111121122222111212221111211212221112211212222112211212122112221122211121211111111111111111111111", "positions_angstrom": [[9.02, 7.674, 6.353], [8.043, 7.433, 13.688], [3.161, 7.009, 11.116], [6.569, 7.898, 8.962], [5.704, 0.952, 8.004], [9.635, 3.768, 15.567], [5.295, 4.779, 15.112], [2.693, 1.688, 10.028], [7.184, 9.766, 6.415], [5.627, 4.313, 5.786], [6.888, 3.154, 7.671], [1.458, 2.98, 11.922], [9.786, 10.264, 6.312], [10.114, 6.482, 6.691], [3.222, 9.884, 6.633], [6.782, 3.162, 6.043], [0.424, 4.99, 12.814], [8.955, 8.736, 18.826], [4.653, 4.762, 7.052], [9.652, 3.538, 6.327], [5.613, 6.276, 10.654], [10.404, 9.54, 11.81], [3.261, 10.345, 8.185], [5.674, 2.843, 10.044], [5.778, 5.352, 13.686], [1.959, 6.591, 10.159], [1.991, 9.712, 10.374], [9.93, 8.015, 11.528], [9.175, 4.836, 8.949], [6.327, 1.685, 5.552], [5.993, 0.391, 6.48], [7.076, 9.896, 10.684], [1.553, 9.703, 11.975], [0.166, 2.249, 6.186], [3.303, 5.57, 6.628], [0.615, 7.199, 10.817], [5.41, 5.811, 8.018], [2.508, 6.942, 7.045], [4.916, 8.77, 11.61], [5.716, 2.884, 11.667], [7.735, 8.808, 9.656], [2.224, 7.022, 8.637], [3.272, 8.268, 6.552], [9.987, 6.098, 8.283], [8.67, 9.215, 6.843], [1.891, 0.118, 6.011], [8.658, 7.851, 10.579], [4.352, 3.371, 7.889], [7.153, 2.208, 11.97], [10.084, 5.055, 5.88], [0.534, 0.724, 6.715], [9.842, 4.341, 10.375], [1.067, 7.062, 6.333], [1.895, 8.572, 13.078], [5.808, 4.29, 12.474], [8.748, 9.251, 8.465], [8.274, 3.358, 5.471], [9.363, 3.619, 7.91], [5.638, 2.512, 8.477], [4.208, 2.32, 12.114], [6.294, 9.499, 12.097], [4.838, 6.564, 13.133], [0.674, 4.364, 11.342], [4.597, 10.316, 5.912], [0.81, 0.624, 8.344], [6.348, 6.304, 9.218], [2.695, 1.926, 11.639], [4.659, 7.173, 11.627], [2.168, 0.381, 9.234], [7.698, 5.417, 9.213], [7.109, 8.214, 12.686], [1.807, 4.99, 10.347], [0.341, 3.207, 14.149], [7.16, 7.485, 16.926], [7.228, 9.167, 20.764], [2.005, 0.792, 24.096], [1.888, 10.108, 20.296], [1.968, 3.376, 19.001], [3.754, 7.191, 24.528], [3.754, 9.998, 24.469], [7.253, 10.0, 24.476], [7.256, 1.941, 24.527], [3.755, 4.748, 24.474], [3.705, 2.349, 17.122], [7.286, 3.655, 20.757], [2.428, 6.025, 18.498], [8.994, 4.795, 22.52], [5.384, 8.829, 18.904], [9.003, 7.516, 22.712], [9.004, 0.794, 24.099], [5.503, 10.043, 22.515], [0.968, 8.681, 16.172], [3.563, 0.803, 20.318], [5.322, 10.128, 20.398], [0.287, 8.841, 20.818], [2.005, 6.043, 24.101], [0.29, 6.072, 20.115], [1.378, 0.795, 18.524], [8.993, 10.044, 22.514], [8.297, 8.247, 15.039], [7.252, 4.751, 24.482], [5.503, 4.795, 22.519], [5.506, 0.793, 24.1], [3.716, 6.16, 20.72], [5.509, 5.062, 20.422], [3.693, 8.837, 20.866], [3.754, 1.939, 24.526], [0.255, 3.379, 23.0], [0.169, 2.258, 19.36], [2.006, 4.943, 20.337], [2.002, 4.79, 22.518], [7.16, 2.973, 17.036], [3.756, 8.628, 22.998], [2.005, 2.264, 22.709], [5.505, 7.516, 22.715], [2.002, 10.039, 22.513], [3.766, 7.49, 19.214], [9.017, 5.073, 20.317], [0.252, 9.998, 24.466], [0.255, 7.191, 24.526], [4.088, 10.491, 15.59], [5.82, 1.183, 19.242], [0.255, 8.628, 22.996], [0.221, 3.645, 20.892], [7.254, 3.384, 23.003], [9.149, 10.007, 20.4], [7.256, 7.192, 24.529], [3.755, 3.38, 23.0], [9.17, 3.653, 18.794], [7.28, 2.562, 18.93], [0.256, 1.939, 24.525], [9.003, 6.045, 24.104], [5.507, 2.266, 22.714], [7.257, 6.268, 20.608], [7.162, 7.614, 18.999], [5.506, 6.044, 24.104], [9.005, 2.268, 22.712], [0.253, 4.749, 24.472], [5.428, 6.332, 18.764], [3.892, 2.404, 19.108], [3.779, 3.634, 20.856], [2.004, 7.513, 22.711], [0.286, 0.874, 20.795], [7.254, 8.633, 23.0], [8.203, 4.967, 16.448], [7.257, 2.447, 14.311], [5.422, 3.73, 18.906], [8.76, 1.149, 19.274], [2.096, 0.188, 16.318], [2.184, 0.626, 12.472], [7.937, 2.397, 13.121], [5.978, 0.99, 15.356], [3.432, 4.727, 16.466], [0.28, 7.444, 18.062], [1.257, 6.908, 14.545], [7.34, 5.963, 14.028], [6.102, 0.048, 13.271], [8.619, 6.106, 18.521], [1.863, 4.473, 15.023], [10.196, 6.297, 16.235], [7.477, 8.553, 16.132], [9.529, 7.326, 12.99], [2.208, 8.774, 18.733], [7.096, 9.831, 16.334], [9.281, 2.529, 13.056], [1.115, 1.624, 15.062], [2.977, 6.734, 15.846]]}, "structure_after_r2SCAN": {"cell_angstrom": [10.5, 10.5, 30.0], "elements": "O Si O O O O O O O O O O O Si Si Si O O Si Si O O O O Si Si O Si Si O Si O Si O O O O Si O Si Si O O O Si O O O O O Si O O O O O O O Si O Si O Si O O Si Si Si Si O O O Hf O O Hf Hf O O O O O O O O O O O O Hf O O O Hf O Hf O O O O O O Hf O Hf O O Hf Hf Hf O O Hf O O O Hf Hf O O O O Hf O Hf Hf O Hf O Hf O Hf O O Hf Hf O O O Hf O O O Hf Th O O O Th O B Th Th Th Th O O O O O B O O O O O O", "tags": "01100111000100001100110111110001100100111000001010010110000111100011001111121122222111212221111211212221112211212222112211212122112221122211121211111111111111111111111", "positions_angstrom": [[9.02, 7.674, 6.353], [8.019, 7.555, 13.67], [3.074, 6.991, 11.147], [6.569, 7.898, 8.962], [5.704, 0.952, 8.004], [9.748, 2.984, 16.002], [5.428, 4.881, 14.958], [2.706, 1.708, 9.992], [7.184, 9.766, 6.415], [5.627, 4.313, 5.786], [6.888, 3.154, 7.671], [1.418, 2.961, 11.871], [9.786, 10.264, 6.312], [10.114, 6.482, 6.691], [3.222, 9.884, 6.633], [6.782, 3.162, 6.043], [0.391, 5.008, 12.763], [8.141, 8.569, 18.151], [4.653, 4.762, 7.052], [9.652, 3.538, 6.327], [5.552, 6.281, 10.613], [10.408, 9.637, 11.77], [3.261, 10.345, 8.185], [5.653, 2.818, 10.034], [5.805, 5.468, 13.509], [1.892, 6.596, 10.146], [1.991, 9.714, 10.362], [9.907, 8.118, 11.507], [9.175, 4.836, 8.949], [6.327, 1.685, 5.552], [5.993, 0.391, 6.48], [7.045, 9.964, 10.595], [1.566, 9.749, 11.96], [0.166, 2.249, 6.186], [3.303, 5.57, 6.628], [0.579, 7.256, 10.824], [5.41, 5.811, 8.018], [2.508, 6.942, 7.045], [4.89, 8.778, 11.446], [5.711, 2.918, 11.636], [7.713, 8.835, 9.633], [2.224, 7.022, 8.637], [3.272, 8.268, 6.552], [9.987, 6.098, 8.283], [8.67, 9.215, 6.843], [1.891, 0.118, 6.011], [8.616, 7.908, 10.601], [4.352, 3.371, 7.889], [7.187, 2.306, 11.935], [10.084, 5.055, 5.88], [0.534, 0.724, 6.715], [9.792, 4.304, 10.37], [1.067, 7.062, 6.333], [1.862, 8.673, 13.122], [5.777, 4.364, 12.342], [8.748, 9.251, 8.465], [8.274, 3.358, 5.471], [9.363, 3.619, 7.91], [5.638, 2.512, 8.477], [4.184, 2.417, 12.117], [6.206, 9.589, 11.97], [4.796, 6.649, 13.06], [0.622, 4.332, 11.326], [4.597, 10.316, 5.912], [0.81, 0.624, 8.344], [6.348, 6.304, 9.218], [2.697, 1.967, 11.595], [4.596, 7.206, 11.541], [2.168, 0.381, 9.234], [7.698, 5.417, 9.213], [7.076, 8.445, 12.742], [1.724, 4.999, 10.316], [0.342, 3.093, 14.309], [6.22, 7.74, 16.29], [6.407, 8.98, 20.072], [1.161, 0.622, 23.402], [1.094, 9.956, 19.611], [1.203, 3.27, 18.31], [2.91, 7.021, 23.833], [2.91, 9.828, 23.774], [6.409, 9.83, 23.782], [6.412, 1.771, 23.832], [2.911, 4.578, 23.779], [3.282, 2.196, 16.478], [6.423, 3.478, 20.143], [1.463, 5.894, 17.933], [8.151, 4.625, 21.826], [4.545, 8.619, 18.239], [8.159, 7.346, 22.018], [8.16, 0.624, 23.404], [4.659, 9.873, 21.82], [0.383, 8.309, 15.593], [2.776, 0.618, 19.776], [4.486, 9.892, 19.735], [-0.533, 8.695, 20.142], [1.161, 5.872, 23.406], [-0.612, 5.916, 19.503], [0.946, 0.759, 17.825], [8.15, 9.873, 21.82], [8.159, 8.272, 15.106], [6.408, 4.58, 23.787], [4.66, 4.624, 21.825], [4.662, 0.623, 23.405], [2.914, 6.004, 19.982], [4.655, 4.92, 19.774], [2.839, 8.626, 20.158], [2.91, 1.769, 23.832], [-0.589, 3.209, 22.306], [-0.572, 2.15, 18.464], [1.16, 4.795, 19.669], [1.158, 4.62, 21.823], [6.306, 2.686, 16.549], [2.912, 8.458, 22.303], [1.161, 2.094, 22.014], [4.661, 7.346, 22.02], [1.158, 9.869, 21.819], [2.902, 7.324, 18.396], [8.157, 4.925, 19.645], [-0.592, 9.828, 23.771], [-0.589, 7.021, 23.832], [3.768, 10.107, 15.385], [4.97, 0.979, 18.644], [-0.589, 8.458, 22.302], [-0.606, 3.429, 20.142], [6.411, 3.214, 22.309], [8.338, 9.849, 19.698], [6.412, 7.022, 23.834], [2.911, 3.209, 22.306], [8.258, 3.492, 18.17], [6.43, 2.308, 18.435], [-0.588, 1.769, 23.831], [8.159, 5.875, 23.409], [4.663, 2.096, 22.02], [6.416, 6.082, 19.884], [6.347, 7.466, 18.247], [4.662, 5.874, 23.41], [8.161, 2.097, 22.018], [-0.591, 4.579, 23.777], [4.598, 6.097, 18.004], [2.967, 2.155, 18.469], [2.924, 3.449, 20.197], [1.16, 7.343, 22.016], [-0.505, 0.716, 19.899], [6.41, 8.463, 22.306], [7.924, 4.266, 15.874], [7.186, 2.709, 14.237], [4.519, 3.562, 18.297], [7.947, 0.977, 18.562], [1.686, -0.307, 15.782], [2.293, 0.636, 12.41], [7.903, 2.593, 13.083], [5.326, 1.053, 15.051], [3.555, 4.699, 16.248], [-0.576, 7.191, 17.394], [1.189, 6.661, 14.258], [7.358, 6.034, 13.754], [5.803, 0.24, 12.975], [7.816, 5.94, 17.734], [1.864, 4.356, 14.86], [9.83, 5.765, 15.616], [6.971, 8.732, 15.77], [9.504, 7.459, 12.976], [1.364, 8.66, 18.023], [6.705, 10.05, 15.825], [9.235, 2.85, 13.111], [0.979, 1.296, 14.514], [2.793, 6.758, 15.898]]}, "run_times": ["melt and quench of 2 cells with the learned potential PET-MAD, 64 runs (167 atoms): 2,367 to 5,486 s each on 4 vCPUs (AMD EPYC, Intel Xeon).", "r²SCAN relaxation, 128 runs (167 atoms): 151 to 1,305 s each on 16 vCPUs (AMD EPYC, Intel Xeon).", "HSE06 single point, 4 runs (167 atoms): 779 to 1,494 s each on 16 vCPUs (AMD EPYC, Intel Xeon)."]}